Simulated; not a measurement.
{"series": "The resistance that guests add to the Σ7 (21-30)[0001] symmetric tilt boundary of Ru (hcp)", "what_changes": "the guest", "about": "These values are gathered from the members' own records, and the series may have further members that aren't given here. A pair of members is compared in the methods that have both. The methods disagree on it if two put it in opposite orders, each by more than any stated margin, and it's otherwise too close to tell if one is within that margin. Signs are counted likewise. A percentage is null where the mean size is within the margin. Agreement between methods doesn't show that they're right.", "quantities": [{"quantity": "the added specific resistance at 1.64 guests per nm², in fΩ m²", "methods_and_checks": [{"for": ["Ag", "Al", "B", "C", "Cl", "Cu", "F", "H", "Mg", "Mo", "N", "Ni", "O", "P", "S", "Sc", "Si", "Sn", "Ta", "Ti", "W", "Zn"], "about": "Landauer transmission from plane-wave DFT, in r²SCAN, PBEsol and LAK (the meta-GGA of Lebeda, Aschebrock and Kümmel), across one flat, ordered boundary that r²SCAN relaxed from potentials' proposals. The resistance leaves out the perfect crystals' ballistic one. We found no usable measurement of what a known amount of an impurity adds to a boundary's resistance. On elemental metals' clean boundaries this method missed its lab check, as in earlier studies, since real polycrystals resisted up to several times as much. The guests are an ordered array, relaxed from the lowest site that a dilute search found."}, {"for": ["Co", "Mn"], "about": "The resistance leaves out the perfect crystals' ballistic one. We found no usable measurement of what a known amount of an impurity adds to a boundary's resistance. On elemental metals' clean boundaries this method missed its lab check, as in earlier studies, since real polycrystals resisted up to several times as much. The guests are an ordered array, relaxed from the lowest site that a dilute search found."}], "members": [{"member": "Ag", "note": "The clean boundary has 0.576 fΩ m² in r²SCAN. In r²SCAN and PBEsol and LAK this cell or the clean one lacks the second, refined self-consistent run, so their difference is less sure.", "r²SCAN": 0.157, "PBEsol": 0.156, "LAK": 0.16}, {"member": "Al", "note": "The clean boundary has 0.576 fΩ m² in r²SCAN. In r²SCAN and PBEsol and LAK this cell or the clean one lacks the second, refined self-consistent run, so their difference is less sure.", "r²SCAN": 0.127, "PBEsol": 0.123, "LAK": 0.133}, {"member": "B", "note": "The clean boundary has 0.576 fΩ m² in r²SCAN. In r²SCAN and PBEsol and LAK this cell or the clean one lacks the second, refined self-consistent run, so their difference is less sure.", "r²SCAN": 0.044, "PBEsol": 0.045, "LAK": 0.044}, {"member": "C", "note": "The clean boundary has 0.576 fΩ m² in r²SCAN. In r²SCAN and PBEsol and LAK this cell or the clean one lacks the second, refined self-consistent run, so their difference is less sure.", "r²SCAN": 0.068, "PBEsol": 0.068, "LAK": 0.068}, {"member": "Cl", "note": "The clean boundary has 0.576 fΩ m² in r²SCAN. In LAK this cell or the clean one lacks the second, refined self-consistent run, so their difference is less sure.", "r²SCAN": 0.181, "PBEsol": 0.18, "LAK": 0.183}, {"member": "Co", "r²SCAN": 0.014, "PBEsol": -0.008, "LDA": -0.007}, {"member": "Cu", "note": "The clean boundary has 0.576 fΩ m² in r²SCAN. In r²SCAN and PBEsol and LAK this cell or the clean one lacks the second, refined self-consistent run, so their difference is less sure.", "r²SCAN": 0.039, "PBEsol": 0.036, "LAK": 0.042}, {"member": "F", "note": "The clean boundary has 0.576 fΩ m² in r²SCAN.", "r²SCAN": 0.079, "PBEsol": 0.074, "LAK": 0.084}, {"member": "H", "note": "The clean boundary has 0.576 fΩ m² in r²SCAN. In LAK this cell or the clean one lacks the second, refined self-consistent run, so their difference is less sure.", "r²SCAN": -0.002, "PBEsol": -0.001, "LAK": -0.001}, {"member": "Mg", "note": "The clean boundary has 0.576 fΩ m² in r²SCAN. In r²SCAN and PBEsol and LAK this cell or the clean one lacks the second, refined self-consistent run, so their difference is less sure.", "r²SCAN": 0.154, "PBEsol": 0.149, "LAK": 0.162}, {"member": "Mn", "r²SCAN": 0.12, "PBEsol": 0.108, "LDA": 0.103}, {"member": "Mo", "note": "The clean boundary has 0.576 fΩ m² in r²SCAN. In r²SCAN and PBEsol and LAK this cell or the clean one lacks the second, refined self-consistent run, so their difference is less sure.", "r²SCAN": 0.034, "PBEsol": 0.03, "LAK": 0.037}, {"member": "N", "note": "The clean boundary has 0.576 fΩ m² in r²SCAN. In LAK this cell or the clean one lacks the second, refined self-consistent run, so their difference is less sure.", "r²SCAN": 0.097, "PBEsol": 0.098, "LAK": 0.098}, {"member": "Ni", "note": "The clean boundary has 0.576 fΩ m² in r²SCAN. In r²SCAN and PBEsol and LAK this cell or the clean one lacks the second, refined self-consistent run, so their difference is less sure.", "r²SCAN": -0.005, "PBEsol": -0.007, "LAK": -0.005}, {"member": "O", "note": "The clean boundary has 0.576 fΩ m² in r²SCAN. In LAK this cell or the clean one lacks the second, refined self-consistent run, so their difference is less sure.", "r²SCAN": 0.128, "PBEsol": 0.129, "LAK": 0.127}, {"member": "P", "note": "The clean boundary has 0.576 fΩ m² in r²SCAN. From its start at the searched site the grains slid by 0.4 Å, and neighbours' distances changed by up to 0.3 Å. So the boundary has changed its form, and the added resistance includes that. In r²SCAN and PBEsol and LAK this cell or the clean one lacks the second, refined self-consistent run, so their difference is less sure.", "r²SCAN": 0.119, "PBEsol": 0.119, "LAK": 0.121}, {"member": "S", "note": "The clean boundary has 0.576 fΩ m² in r²SCAN. In r²SCAN and PBEsol and LAK this cell or the clean one lacks the second, refined self-consistent run, so their difference is less sure.", "r²SCAN": 0.128, "PBEsol": 0.13, "LAK": 0.127}, {"member": "Sc", "note": "The clean boundary has 0.576 fΩ m² in r²SCAN. In r²SCAN and PBEsol and LAK this cell or the clean one lacks the second, refined self-consistent run, so their difference is less sure.", "r²SCAN": 0.143, "PBEsol": 0.138, "LAK": 0.152}, {"member": "Si", "note": "The clean boundary has 0.576 fΩ m² in r²SCAN. From its start at the searched site the grains slid by 0.4 Å, and neighbours' distances changed by up to 0.4 Å. So the boundary has changed its form, and the added resistance includes that. In r²SCAN and PBEsol and LAK this cell or the clean one lacks the second, refined self-consistent run, so their difference is less sure.", "r²SCAN": 0.111, "PBEsol": 0.109, "LAK": 0.114}, {"member": "Sn", "note": "The clean boundary has 0.576 fΩ m² in r²SCAN. In r²SCAN and PBEsol and LAK this cell or the clean one lacks the second, refined self-consistent run, so their difference is less sure.", "r²SCAN": 0.173, "PBEsol": 0.166, "LAK": 0.183}, {"member": "Ta", "note": "The clean boundary has 0.576 fΩ m² in r²SCAN. In r²SCAN and PBEsol and LAK this cell or the clean one lacks the second, refined self-consistent run, so their difference is less sure.", "r²SCAN": 0.064, "PBEsol": 0.06, "LAK": 0.068}, {"member": "Ti", "note": "The clean boundary has 0.576 fΩ m² in r²SCAN. In r²SCAN and PBEsol and LAK this cell or the clean one lacks the second, refined self-consistent run, so their difference is less sure.", "r²SCAN": 0.087, "PBEsol": 0.083, "LAK": 0.092}, {"member": "W", "note": "The clean boundary has 0.576 fΩ m² in r²SCAN. In r²SCAN and PBEsol and LAK this cell or the clean one lacks the second, refined self-consistent run, so their difference is less sure.", "r²SCAN": 0.064, "PBEsol": 0.061, "LAK": 0.069}, {"member": "Zn", "note": "The clean boundary has 0.576 fΩ m² in r²SCAN. In r²SCAN and PBEsol and LAK this cell or the clean one lacks the second, refined self-consistent run, so their difference is less sure.", "r²SCAN": 0.137, "PBEsol": 0.133, "LAK": 0.14}], "agreement": {"margin": 0.017, "PBEsol against r²SCAN": {"on_each_member's_sign": {"agree": 21, "disagree": 0, "too_close_to_tell": 3}, "on_each_pair's_order": {"agree": 226, "disagree": 0, "too_close_to_tell": 50}, "mean_difference": -0.00342, "mean_absolute_difference_as_percent_of_the_mean_size": 4.1, "mean_absolute_difference_in_changes_between_members_as_percent_of_their_mean_size": 7.7}, "LAK against r²SCAN": {"on_each_member's_sign": {"agree": 20, "disagree": 0, "too_close_to_tell": 2}, "on_each_pair's_order": {"agree": 194, "disagree": 0, "too_close_to_tell": 37}, "mean_difference": 0.00323, "mean_absolute_difference_as_percent_of_the_mean_size": 3.5, "mean_absolute_difference_in_changes_between_members_as_percent_of_their_mean_size": 5.6}, "LDA against r²SCAN": {"on_each_member's_sign": {"agree": 1, "disagree": 0, "too_close_to_tell": 1}, "on_each_pair's_order": {"agree": 1, "disagree": 0}, "mean_difference": -0.019, "mean_absolute_difference_as_percent_of_the_mean_size": 28.4, "mean_absolute_difference_in_changes_between_members_as_percent_of_their_mean_size": 3.8}}}, {"quantity": "the added specific resistance at 3.28 guests per nm², in fΩ m²", "methods_and_checks": [{"for": ["Ag", "Al", "B", "C", "Cl", "Cu", "F", "H", "Mg", "Mo", "N", "Ni", "O", "P", "S", "Sc", "Si", "Sn", "Ta", "Ti", "W", "Zn"], "about": "Landauer transmission from plane-wave DFT, in r²SCAN, PBEsol and LAK (the meta-GGA of Lebeda, Aschebrock and Kümmel), across one flat, ordered boundary that r²SCAN relaxed from potentials' proposals. The resistance leaves out the perfect crystals' ballistic one. We found no usable measurement of what a known amount of an impurity adds to a boundary's resistance. On elemental metals' clean boundaries this method missed its lab check, as in earlier studies, since real polycrystals resisted up to several times as much. The guests are an ordered array, relaxed from the lowest site that a dilute search found."}, {"for": ["Co", "Mn"], "about": "The resistance leaves out the perfect crystals' ballistic one. We found no usable measurement of what a known amount of an impurity adds to a boundary's resistance. On elemental metals' clean boundaries this method missed its lab check, as in earlier studies, since real polycrystals resisted up to several times as much. The guests are an ordered array, relaxed from the lowest site that a dilute search found."}], "members": [{"member": "Ag", "note": "The clean boundary has 0.576 fΩ m² in r²SCAN. In r²SCAN and PBEsol and LAK this cell or the clean one lacks the second, refined self-consistent run, so their difference is less sure.", "r²SCAN": 0.232, "PBEsol": 0.227, "LAK": 0.235}, {"member": "Al", "note": "The clean boundary has 0.576 fΩ m² in r²SCAN. In r²SCAN and PBEsol and LAK this cell or the clean one lacks the second, refined self-consistent run, so their difference is less sure.", "r²SCAN": 0.197, "PBEsol": 0.186, "LAK": 0.211}, {"member": "B", "note": "The clean boundary has 0.576 fΩ m² in r²SCAN. From its start at the searched site the grains slid by 0.4 Å, and neighbours' distances changed by up to 0.5 Å. So the boundary has changed its form, and the added resistance includes that. In r²SCAN and PBEsol and LAK this cell or the clean one lacks the second, refined self-consistent run, so their difference is less sure.", "r²SCAN": 0.16, "PBEsol": 0.158, "LAK": 0.162}, {"member": "C", "note": "The clean boundary has 0.576 fΩ m² in r²SCAN. In r²SCAN and PBEsol and LAK this cell or the clean one lacks the second, refined self-consistent run, so their difference is less sure.", "r²SCAN": 0.106, "PBEsol": 0.108, "LAK": 0.107}, {"member": "Cl", "note": "The clean boundary has 0.576 fΩ m² in r²SCAN. From its start at the searched site the grains slid by 0.4 Å, and neighbours' distances changed by up to 0.3 Å. So the boundary has changed its form, and the added resistance includes that.", "r²SCAN": 0.416, "PBEsol": 0.409, "LAK": 0.426}, {"member": "Co", "r²SCAN": 0.039, "PBEsol": 0.015, "LDA": 0.016}, {"member": "Cu", "note": "The clean boundary has 0.576 fΩ m² in r²SCAN. From its start at the searched site the grains slid by 0.4 Å, and neighbours' distances changed by up to 0.3 Å. So the boundary has changed its form, and the added resistance includes that. In r²SCAN and PBEsol and LAK this cell or the clean one lacks the second, refined self-consistent run, so their difference is less sure.", "r²SCAN": 0.02, "PBEsol": 0.013, "LAK": 0.029}, {"member": "F", "note": "The clean boundary has 0.576 fΩ m² in r²SCAN. From its start at the searched site the grains slid by 0.4 Å, and neighbours' distances changed by up to 0.3 Å. So the boundary has changed its form, and the added resistance includes that.", "r²SCAN": 0.037, "PBEsol": 0.029, "LAK": 0.049}, {"member": "H", "note": "The clean boundary has 0.576 fΩ m² in r²SCAN.", "r²SCAN": 0.014, "PBEsol": 0.014, "LAK": 0.015}, {"member": "Mg", "note": "The clean boundary has 0.576 fΩ m² in r²SCAN. In r²SCAN and PBEsol and LAK this cell or the clean one lacks the second, refined self-consistent run, so their difference is less sure.", "r²SCAN": 0.269, "PBEsol": 0.259, "LAK": 0.285}, {"member": "Mn", "r²SCAN": 0.177, "PBEsol": 0.146, "LDA": 0.141}, {"member": "Mo", "note": "The clean boundary has 0.576 fΩ m² in r²SCAN. In r²SCAN and PBEsol and LAK this cell or the clean one lacks the second, refined self-consistent run, so their difference is less sure.", "r²SCAN": 0.104, "PBEsol": 0.097, "LAK": 0.114}, {"member": "N", "note": "The clean boundary has 0.576 fΩ m² in r²SCAN.", "r²SCAN": 0.124, "PBEsol": 0.127, "LAK": 0.123}, {"member": "Ni", "note": "The clean boundary has 0.576 fΩ m² in r²SCAN. From its start at the searched site the grains slid by 0.4 Å, and neighbours' distances changed by up to 0.4 Å. So the boundary has changed its form, and the added resistance includes that. In r²SCAN and PBEsol and LAK this cell or the clean one lacks the second, refined self-consistent run, so their difference is less sure.", "r²SCAN": -0.012, "PBEsol": -0.017, "LAK": -0.008}, {"member": "O", "note": "The clean boundary has 0.576 fΩ m² in r²SCAN.", "r²SCAN": 0.163, "PBEsol": 0.154, "LAK": 0.168}, {"member": "P", "note": "The clean boundary has 0.576 fΩ m² in r²SCAN. From its start at the searched site the grains slid by 0.4 Å, and neighbours' distances changed by up to 0.3 Å. So the boundary has changed its form, and the added resistance includes that. In r²SCAN and PBEsol and LAK this cell or the clean one lacks the second, refined self-consistent run, so their difference is less sure.", "r²SCAN": 0.253, "PBEsol": 0.243, "LAK": 0.265}, {"member": "S", "note": "The clean boundary has 0.576 fΩ m² in r²SCAN. From its start at the searched site the grains slid by 0.4 Å, and neighbours' distances changed by up to 0.6 Å. So the boundary has changed its form, and the added resistance includes that. In r²SCAN and PBEsol and LAK this cell or the clean one lacks the second, refined self-consistent run, so their difference is less sure.", "r²SCAN": 0.227, "PBEsol": 0.229, "LAK": 0.228}, {"member": "Sc", "note": "The clean boundary has 0.576 fΩ m² in r²SCAN. In r²SCAN and PBEsol and LAK this cell or the clean one lacks the second, refined self-consistent run, so their difference is less sure.", "r²SCAN": 0.245, "PBEsol": 0.233, "LAK": 0.266}, {"member": "Si", "note": "The clean boundary has 0.576 fΩ m² in r²SCAN. From its start at the searched site the grains slid by 0.4 Å, and neighbours' distances changed by up to 0.3 Å. So the boundary has changed its form, and the added resistance includes that. In r²SCAN and PBEsol and LAK this cell or the clean one lacks the second, refined self-consistent run, so their difference is less sure.", "r²SCAN": 0.222, "PBEsol": 0.211, "LAK": 0.239}, {"member": "Sn", "note": "The clean boundary has 0.576 fΩ m² in r²SCAN. In r²SCAN and PBEsol and LAK this cell or the clean one lacks the second, refined self-consistent run, so their difference is less sure.", "r²SCAN": 0.312, "PBEsol": 0.296, "LAK": 0.334}, {"member": "Ta", "note": "The clean boundary has 0.576 fΩ m² in r²SCAN. In r²SCAN and PBEsol and LAK this cell or the clean one lacks the second, refined self-consistent run, so their difference is less sure.", "r²SCAN": 0.094, "PBEsol": 0.092, "LAK": 0.102}, {"member": "Ti", "note": "The clean boundary has 0.576 fΩ m² in r²SCAN. In r²SCAN and PBEsol and LAK this cell or the clean one lacks the second, refined self-consistent run, so their difference is less sure.", "r²SCAN": 0.118, "PBEsol": 0.114, "LAK": 0.128}, {"member": "W", "note": "The clean boundary has 0.576 fΩ m² in r²SCAN. In r²SCAN and PBEsol and LAK this cell or the clean one lacks the second, refined self-consistent run, so their difference is less sure.", "r²SCAN": 0.121, "PBEsol": 0.116, "LAK": 0.132}, {"member": "Zn", "note": "The clean boundary has 0.576 fΩ m² in r²SCAN. In r²SCAN and PBEsol and LAK this cell or the clean one lacks the second, refined self-consistent run, so their difference is less sure.", "r²SCAN": 0.219, "PBEsol": 0.211, "LAK": 0.228}], "agreement": {"margin": 0.017, "PBEsol against r²SCAN": {"on_each_member's_sign": {"agree": 20, "disagree": 0, "too_close_to_tell": 4}, "on_each_pair's_order": {"agree": 245, "disagree": 0, "too_close_to_tell": 31}, "mean_difference": -0.00779, "mean_absolute_difference_as_percent_of_the_mean_size": 5.2, "mean_absolute_difference_in_changes_between_members_as_percent_of_their_mean_size": 6.9}, "LAK against r²SCAN": {"on_each_member's_sign": {"agree": 20, "disagree": 0, "too_close_to_tell": 2}, "on_each_pair's_order": {"agree": 205, "disagree": 0, "too_close_to_tell": 26}, "mean_difference": 0.00895, "mean_absolute_difference_as_percent_of_the_mean_size": 5.4, "mean_absolute_difference_in_changes_between_members_as_percent_of_their_mean_size": 6.2}, "LDA against r²SCAN": {"on_each_member's_sign": {"agree": 1, "disagree": 0, "too_close_to_tell": 1}, "on_each_pair's_order": {"agree": 1, "disagree": 0}, "mean_difference": -0.0295, "mean_absolute_difference_as_percent_of_the_mean_size": 27.3, "mean_absolute_difference_in_changes_between_members_as_percent_of_their_mean_size": 9.4}}}]}